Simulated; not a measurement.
{"formula": "Cs2LiInBi2", "space_group": "Ibam", "property": "relaxed structure and formation energy", "method": {"name": "r²SCAN+rVV10", "program": "dft"}, "notes": ["A learned potential took the relaxation's first steps, and DFT finished it. No distortion of lower symmetry was looked for, except any that an order of spins or orbitals brings, so the crystal may be unstable against one.", "The hull is built from a list of measured and predicted phases of these elements, in the same method. Most of those were relaxed by a learned potential and then loosely by DFT, which in a few left the potential's cell as it was.", "Without spin–orbit coupling, which lowers free atoms of Tl, Pb, Bi and Po, the cohesive energy is too high.", "The formation energy is relative to bcc Cs, bcc Li, fcc In and rhombohedral Bi.", "Our list of phases has no other structure of this formula, so none was compared.", "Without spin–orbit coupling, the gap in r²SCAN+rVV10 of a compound of Pb, Bi or Po can be far wider than the real one, as it is in PbTe and Bi₂Te₃.", "With spin–orbit coupling a gap in r²SCAN+rVV10 is usually too narrow, so it needn't be nearer the real one than the gap without."], "caution": "Some of these results are doubtful; see the notes after them.", "values": {"formation_energy_eV_per_atom": -0.578, "energy_above_hull_meV_per_atom": 0, "cohesive_energy_eV_per_atom": 2.4, "band_gap_eV": 0.57, "gap_is_direct": false, "least_direct_gap_eV": 0.67, "density_g_per_cm3": 5.85, "volume_Å3_per_atom": 38.13, "magnetic_order": "none", "formation_energy_with_spin_orbit_eV_per_atom": -0.57, "band_gap_with_spin_orbit_eV": 0.0, "states_at_fermi_level_with_spin_orbit_per_eV_per_atom": null, "dimensions_of_bonding": 3, "is_polar": false, "nearest_neighbours_Å": {"In–Bi": 2.99, "Li–Bi": 3.06, "Cs–Bi": 3.85}, "neighbours": {"Cs": "5 Bi at 3.85 to 4.14 Å, 2 Li at 3.92 Å, 2 In at 3.98 Å and 4 Cs (2 at 4.53 and 2 at 4.55 Å) [1 more Bi at 4.64 Å]", "Li": "4 Bi at 3.06 Å, 2 In at 3.60 Å, 2 Li at 3.62 Å and 4 Cs at 3.92 Å", "In": "4 Bi at 2.99 Å, 2 Li at 3.60 Å, 2 In at 3.62 Å and 4 Cs at 3.98 Å", "Bi": "2 In at 2.99 Å, 2 Li at 3.06 Å and 5 Cs at 3.85 to 4.14 Å [1 more Cs at 4.64 Å]"}, "lowest_mixture_of_other_formulas": [{"formula": "Cs7In4Bi6", "space_group": "P-1", "share_of_atoms": 0.687, "formation_energy_eV_per_atom": -0.53, "structure_is_from": "the Materials Project"}, {"formula": "Li3Bi", "space_group": "Fm-3m", "share_of_atoms": 0.222, "formation_energy_eV_per_atom": -0.62, "structure_is_from": "the Materials Project"}, {"formula": "Cs6InBi3", "space_group": "P2_1/m", "share_of_atoms": 0.051, "formation_energy_eV_per_atom": -0.579, "structure_is_by_analogy": true}, {"formula": "CsBi", "space_group": "P2_1/c", "share_of_atoms": 0.04, "formation_energy_eV_per_atom": -0.541, "structure_is_from": "the Materials Project"}], "energy_above_that_mixture_meV_per_atom": -25}, "structure": {"cell": {"a": 7.191, "b": 17.571, "c": 7.243}, "sites": [["Cs", "8j", 0.2412, 0.1716, 0], ["Li", "4a", 0, 0, 0.25], ["In", "4b", 0.5, 0, 0.25], ["Bi", "8j", 0.2411, 0.4074, 0]], "relaxed_in": "r²SCAN+rVV10", "before_relaxation": {"source": "a calculated one, made by putting other elements into a structure from the Materials Project or the Crystallography Open Database and relaxing it with the learned potential PET-OMat", "space_group": "Ibam", "cell": {"a": 7.302, "b": 17.932, "c": 7.405}, "sites": [["Cs", "8j", 0.2441, 0.1676, 0], ["Li", "4a", 0, 0, 0.25], ["In", "4b", 0.5, 0, 0.25], ["Bi", "8j", 0.2432, 0.4079, 0]]}}, "notes_on_the_results": {"notes": ["The values with spin–orbit coupling rest on a further run, with no atom moved. All the others leave it out. Its states at the Fermi level have no value with spin–orbit coupling, since the mesh of k-points doesn't resolve so few.", "With a gap as narrow as this crystal's, r²SCAN+rVV10 can put the wrong valley lowest, as it does in Ge.", "The relaxed crystal is itself among the listed phases, one from Alexandria.", "No moments survive from a start with parallel spins.", "The band gap is indirect, from the zone-boundary point k = (0, 1, 0) to Γ. The least direct gap lies at Γ. Here k is in the reciprocal axes of the conventional cell.", "With spin–orbit coupling any gap is at most 0.04 eV."], "on_the_method": {"known_error": "On compounds with a large volume per atom in our tests, it missed measured formation enthalpies by 0.06 eV per atom and volumes by 1.7% on average. Its competing phases and elements may have used any of our builds. Put on one zero, their energies agreed within 0.13 meV per atom in nine of ten, but about one magnetic run in fifty ended in another state."}}, "run_times": {"relaxation_and_ground_state": ["r²SCAN+rVV10 single point, 2 runs (12 atoms): 19 s (32 k-points) and 32 s (24 k-points, spin-polarised) on 4 vCPUs (Intel Xeon).", "r²SCAN+rVV10 relaxation, 2 runs (12 atoms): 17 s (96 k-points, 2 steps) and 23 s (48 k-points, 6 steps) on 16 vCPUs (Intel Xeon).", "r²SCAN+rVV10 single point with band energies, 2 runs (12 atoms, 72 k-points): 5 s (bands at 18 k-points) and 12 s (bands at 78 k-points) on 16 vCPUs (AMD EPYC).", "r²SCAN+rVV10+SOC single point with band energies (12 atoms, 32 k-points, bands at 11 k-points): 10 s on 16 vCPUs (AMD EPYC).", "r²SCAN+rVV10+SOC single point with density of states (12 atoms, 48 k-points, 384-point k-mesh for the density of states): 1.9 min on 16 vCPUs (AMD EPYC).", "Together these used 51 vCPU-minutes."]}}